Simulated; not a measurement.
{"formula": "ScPuO4", "space_group": "R-3m", "property": "effective masses", "method": {"name": "r²SCAN without spin–orbit coupling or phonons, as the bare bands' conductivity masses, averaged over each edge's carriers at 300 K", "program": "The DFT code and BoltzTraP2 26.3.1", "known_error": "We have no test on magnets or on bands as narrow as its electrons', whose masses depend strongly on the functional, and whose real carriers often hop as small polarons."}, "notes": ["A carrier's mass is the harmonic mean over directions.", "The distance to the next band is the least at one k-point, among the states within 0.1 eV of the edge.", "A density-of-states mass is that of one band with both spins which would hold as many carriers.", "The moments are held in their order, which a real crystal may have lost at 300 K. Another order, even of nearly the same energy, can halve or double a heavy mass.", "In reality an actinide's 5f bands are much changed by spin–orbit coupling and by correlation, which are left out, so the figures for any edge that is made of them are only a rough guide.", "Coordinates of k are in the reciprocal axes of the conventional cell.", "The remaining notes are on the crystal's structure and ground state.", "A partly filled 5f shell has several states in r²SCAN, and a calculation can end in one that is up to 0.1 eV per atom above the lowest, with another gap and another ranking of the magnetic orders.", "r²SCAN puts the filled 5f levels of plutonium too high and the empty ones too low, so the real gap may be much wider than r²SCAN's, as it was by 1.5 to 2 eV in our tests of three dioxides.", "r²SCAN can choose the wrong magnetic order, or give one to a crystal that really has none."], "caution": "Some of these results are doubtful; see the notes after them.", "values": {"electron_mass_mₑ": 3.0, "electron_masses_by_direction_mₑ": {"in the ab plane": 2.4, "along c": 7.0}, "electron_density_of_states_mass_mₑ": 5.5, "effective_density_of_conduction_states_at_300_K_per_cm3": 3.3e+20, "conduction_bottom_at": "zone-boundary point k = (0.5, 0, 0.5)", "distance_to_the_next_conduction_band_of_its_spin_eV": 0.08, "distance_to_the_conduction_bottom_of_the_other_spin_eV": 0.88, "hole_mass_mₑ": 2.3, "hole_masses_by_direction_mₑ": {"in the ab plane": 2.8, "along c": 1.8}, "hole_density_of_states_mass_mₑ": 2.5, "effective_density_of_valence_states_at_300_K_per_cm3": 1e+20, "valence_top_at": "Γ", "distance_to_the_next_valence_band_of_its_spin_eV": 0.0, "distance_to_the_valence_top_of_the_other_spin_eV": 1.04}, "structure": {"cell": {"a": 3.783, "c": 16.86}, "sites": [["Sc", "3a", 0, 0, 0], ["Pu", "3b", 0, 0, 0.5], ["O", "6c", 0, 0, 0.1269], ["O", "6c", 0, 0, 0.376]], "relaxed_in": "r²SCAN", "starting_structure": "a calculated one from the Open Quantum Materials Database"}, "ground_state": {"method": "r²SCAN", "program": "dft", "energy_above_hull_meV_per_atom": 20, "magnetic_order": "ferromagnetic"}, "notes_on_the_results": {"notes": ["Two bands of one spin meet at the valence top, to within 5 meV.", "The gap of these bands, 1.02 eV, is well under HSE06's, 2.60, so their edges may be other states than the real ones, or have other shapes.", "The remaining notes are on the crystal's structure and ground state.", "The ground state's moments on plutonium are the spins alone, without the orbital moments that spin–orbit coupling brings. The real moments on plutonium, and their order, may be quite different, or they may vanish."]}, "run_times": {"this_property": ["r²SCAN single point with band energies (6 atoms, 784 k-points, bands at 98 k-points, spin-polarised): 41 s on 4 vCPUs (Intel Xeon).", "r²SCAN single point with band energies, 4 runs (6 atoms, 784 k-points, spin-polarised): from 8 s (bands at 255 k-points) to 18 s (bands at 320 k-points) on 16 vCPUs (Intel Xeon), summing to 60 s.", "BoltzTraP2, band interpolation and Boltzmann transport (6 atoms, 5 bands, 608 irreducible k-points): 11 s on 4 vCPUs (AMD EPYC).", "Together these used 19 vCPU-minutes."]}}